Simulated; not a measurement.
{"formula": "BaCuSeF", "space_group": "P4/nmm", "property": "point defect", "of": {"defect": "F vacancy"}, "method": {"name": "DD-RSH-CAM supercell at one k-point, with the atoms held where r²SCAN left them after a search in PBEsol, and corrected for its size", "program": "VASP 6.6.1, with our DFT code for the band gap and the permittivities, and pydefect 0.10.1 for the correction", "known_error": "Seven anion vacancies' levels were 0.2 eV from measured ones on average."}, "notes": ["Charges from +1 to −1 were calculated, in a supercell of 64 atoms whose images lie 11.9 Å apart. There, at one mean-value k-point, away from Γ, VASP relaxed five defect structures with PBEsol, and then, with r²SCAN, the best at each charge that the defect held. A relaxation stops, often at its first step in the second functional, once it is predicted to gain under 4 meV more in the first or 8 meV in the second, and that gain is counted. One that runs out of steps may have up to 50 meV left. The size correction (after Kumagai and Oba) uses a static permittivity of 12.3 to 13.3 by axis.", "The remaining notes are on the crystal's structure and ground state.", "r²SCAN puts Cu's and Ag's filled d levels too high, so such a compound's gap is typically 0.6 to 1.1 eV too narrow, and can close."], "structure": {"origin_choice": 2, "cell": {"a": 4.221, "c": 9.17}, "sites": [["Ba", "2c", 0.25, 0.25, 0.3288], ["Cu", "2a", 0.75, 0.25, 0], ["Se", "2c", 0.25, 0.25, 0.8483], ["F", "2b", 0.75, 0.25, 0.5]], "relaxed_in": "r²SCAN", "starting_structure": "a calculated one from the Materials Project"}, "values": {"host_band_gap_eV": 3.42, "stable_charges": [1, 0], "transition_levels": [{"charges": "+1/0", "above_valence_band_eV": 2.27, "below_conduction_band_eV": 1.15}]}, "ground_state": {"method": "r²SCAN", "program": "our DFT code", "energy_above_hull_meV_per_atom": 0, "magnetic_order": "none"}, "notes_on_the_results": {"notes": ["VASP then ran DD-RSH-CAM on two of the defect's structures and on the perfect cell, with the atoms held. Those are the states that were stable in r²SCAN or might become so, and the hybrid hasn't tested any other charge. The valence-band top is the perfect cell's highest level, moved by r²SCAN's step from its k-point to the true top, and the gap of 3.4 eV is DD-RSH-CAM's by our DFT code. DD-RSH-CAM's share of exact exchange falls from 100% at short range to 18% at long range, which is the inverse of the crystal's electronic permittivity, and is half way between at 0.4 Å. In our tests DD-RSH-CAM gives Cu₂O its measured gap, but makes those of CuCl, CuBr and CuI 0.5 to 0.8 eV too wide.", "As the Fermi level rises through the gap, the defect's charge goes from +1 to 0. (+1/0) lies 2.27 eV above the valence-band top and 1.15 eV below the conduction-band bottom. No negative state was found to be stable in the gap.", "Counting from the valence-band top, the study from r²SCAN's energies, in HSE06's gap of 2.5 eV, has (+1/0) at 1.67 eV. That puts (+1/0) 0.88 eV below HSE06's conduction-band bottom.", "At a charge of +1, its 4 nearest Ba (at first 2.63 Å away) move about 0.15 Å outwards, and its 4 nearest F (at first 2.99 Å away) move about 0.15 Å inwards. At a charge of 0, with one unpaired electron and 82% of the atoms' spin on four Ba, its 4 nearest Ba (at first 2.63 Å away) move about 0.05 Å outwards, and its 4 nearest F (at first 2.99 Å away) move by under 0.05 Å on average."]}, "run_times": {"this_property": ["Our DFT code, r²SCAN DFPT permittivity and Born charges with their ground state (8 atoms, 100 k-points, further k-points of its own for the field's response): 78 s on 4 vCPUs (AMD EPYC).", "Our DFT code, RPA@r²SCAN dielectric matrix at one q-point with its ground state (8 atoms, 4 k-points, 682 empty bands, 150 eV screening cutoff): 12 s on 16 vCPUs (AMD EPYC).", "Our DFT code, DD-RSH-CAM single point (8 atoms, 64 k-points): 38 s on 16 vCPUs (AMD EPYC).", "Our DFT code, r²SCAN single point (8 atoms, 64 k-points): 8 s on 4 vCPUs (AMD EPYC).", "Our DFT code, HSE06 single point (8 atoms, 64 k-points): 27 s on 16 vCPUs (AMD EPYC).", "Our DFT code, r²SCAN single point with band energies (8 atoms, 128 k-points, bands at 4 k-points): 11 s on 4 vCPUs (AMD EPYC).", "Our DFT code, r²SCAN DFPT Γ-point phonons, permittivity and Born charges with their ground state (8 atoms, 100 k-points, further k-points of its own for the field's response): 45 s on 16 vCPUs (AMD EPYC).", "pydefect, finite-size charge corrections, 5 runs: 2 to 3 s each on 4 vCPUs, summing to 12 s.", "Its runs, timed or not, include those on the perfect crystal, and the semilocal search for the defect's structures."]}}